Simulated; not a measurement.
{"formula": "PtAgZn6", "space_group": "P-6m2", "property": "optical response and colour of a metal", "method": {"name": "r²SCAN", "program": "dft", "known_error": "In our tests on 21 metals, its reflectance near 633 nm missed the measured one by 4 percentage points in the median, but by 19 to 28 in copper, TiN and AuAl₂, and in an earlier test by 38 in VN."}, "notes": ["The spectrum is that of independent particles, without local fields or spin–orbit coupling. The free electrons' damping isn't calculated, but taken as 0.1 eV. The transitions between bands are smeared by 0.1 eV, and their lifetimes, which would smooth peaks and dips, are left out.", "A reflectance is a flat surface's at normal incidence, and the colour is that of its mirror reflection in daylight. They and ε are means over polarisations. The film is free-standing and has that mean ε, and the sunlight is AM1.5G. The sphere is far smaller than the wavelength, and a value for a range is a mean over photon energy. The dip is the lowest clear local minimum from 390 to 750 nm, and its place is only rough.", "The lowest plasmon is taken as the first energy at which ε₁ rises through zero with an ε₂ under 2, or under 5 if that zero is sharp. The strongest peak of energy loss can lie far higher. Over 8 eV ε₁ often grazes zero, so the plasmon can be many eV wide, and another zero could have counted. Its energy hasn't been tested against measurement."], "values": {"unscreened_plasma_energy_of_free_electrons_eV": 7.94, "least_unscreened_plasma_energy_over_polarisations_eV": 7.73, "polarisation_of_plasmon_and_onset": "none, as they are those of the mean ε", "lowest_plasmon_eV": 13.21, "interband_onset_eV": null, "reflectance_percent": {"450 nm": 58, "550 nm": 45, "633 nm": 77, "650 nm": 81}, "permittivity_at_633_nm": {"ε1": -11, "ε2": 5.9}, "dip_in_reflectance": {"wavelength_nm": 560, "reflectance_percent": 45}, "interband_ε2": {"0.5 eV": 106, "0.75 eV": 36, "1 eV": 18, "1.25 eV": 11, "1.5 eV": 8.3, "2 eV": 5.1, "3 eV": 14, "5 eV": 4.9}, "plasmonic_quality_−ε1/ε2_at_633_nm": 1.8, "colour_CIELAB": {"L*": 78, "a*": 17, "b*": -4, "C*": 18}, "sunlight_absorbed_by_an_opaque_piece_percent": 23, "daylight_through_a_10_nm_film_percent": 40, "width_of_hyperbolic_range_eV": 0.0, "absorption_of_a_small_sphere_in_water_um2_per_um3": {"400 to 700 nm": 19, "700 to 1350 nm": 1.6}, "mean_interband_ε2_from_800_to_2500_nm": 28}, "structure": {"cell": {"a": 5.466, "c": 4.428}, "sites": [["Pt", "1a", 0, 0, 0], ["Ag", "1d", "1/3", "2/3", 0.5], ["Zn", "3j", 0.5011, 0.4989, 0], ["Zn", "3k", 0.8338, 0.1662, 0.5]], "relaxed_in": "r²SCAN", "starting_structure": "a calculated one from the Alexandria database"}, "ground_state": {"method": "r²SCAN", "program": "dft", "energy_above_hull_meV_per_atom": 48, "magnetic_order": "none"}, "notes_on_the_results": {"notes": ["The free electrons' plasma energy is 7.94 eV (7.7 across c and 8.3 along c). With the transitions between bands, the lowest plasmon lies at 13.21 eV, where the mean ε₁ rises through zero and ε₂, with the free electrons' part, is 1.3.", "Up to 8 eV, the mean ε₂ of the transitions between bands has a local peak of 17 at 2.7 eV. It is already over 1 at 0.3 eV, the lowest energy that is looked at, so no onset is given. A clear window, in which it stays under 1 just above the plasmon, is looked for only where the plasmon lies under 5 eV.", "Between 0.5 and 5 eV, a small sphere of it in water absorbs with its most prominent peak at 2.09 eV, where its cross-section for each volume is 34 μm² per μm³ and ε is −4.1 + 5.3i for the polarisation that absorbs most. By 5 eV that cross-section has risen further, to 107. The sphere's plasmon needs ε₁ near −3.5 and a small ε₂.", "From 2.20 eV to 2.56 eV, ε₁ is negative for one polarisation and positive for another. But to count as hyperbolic it has to be larger in size than ε₂ in both, and no such range is 0.05 eV wide. Within that stretch it comes nearest at 2.28 eV, where ε is 1.4 + 11i across c and −5.0 + 12i along c."]}, "run_times": {"this_property": ["r²SCAN single point with independent-particle optics (8 atoms, 640 k-points, 97 bands, k·p interpolation between the k-points): 60 s on 4 vCPUs (AMD EPYC)."]}}